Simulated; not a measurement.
{"formula": "Fe3Si", "space_group": "Fm-3m", "property": "the elastic constants, and the bulk, shear and Young's moduli", "method": {"name": "small strains, starting from the crystal as relaxed in MS2", "program": "VASP 6.6.1", "run_in": "MS2", "as_run": ["VASP strained the relaxed crystal, in MS2."], "in_general": "The cell is strained slightly along each independent direction, its atoms are relaxed, and the elastic constants are read from the stresses, in the ground state's own method and magnetic order. The moduli are Hill's means for a dense polycrystal at 0 K. They say how a perfect crystal gives at first, and nothing of when it yields or breaks. Our DFT code, VASP or ABINIT gives the forces and stresses, and our own scripts fit the constants to them. Outside our DFT code they also relax the atoms, and they correct VASP's stress for its cutoff.", "caveats": ["In our tests on magnetic metals, MS2's runs in VASP on one structure settled in states up to 0.17 eV per atom apart."]}, "notes": ["VASP strained the relaxed crystal, in MS2."], "values": {"bulk_modulus_in_GPa": 232, "shear_modulus_in_GPa": 127, "Young's_modulus_in_GPa": 323}, "structure": {"cell": {"a": 5.547}, "sites": [["Fe", "4a", 0, 0, 0], ["Fe", "8c", 0.25, 0.25, 0.25], ["Si", "4b", 0.5, 0.5, 0.5]], "relaxed_in": "MS2", "starting_structure": "a measured one from the Crystallography Open Database"}, "notes_on_the_results": {"notes": ["Elastic constants in GPa (atoms relaxed under strains of about 2%, averaged over magnetic domains): C₁₁ = 331, C₁₂ = 182, C₄₄ = 182.", "A polycrystal, by Hill's mean: bulk modulus 232 GPa, shear modulus 127 GPa, Young's modulus 323 GPa, Poisson's ratio 0.27."]}, "run_times": {"this_calculation": ["The learned potential PET-OMat, finite-difference Hessian to precondition DFT's relaxation, 5 runs (8 atoms): 12 s each on 4 vCPUs (AMD EPYC), summing to 60 s.", "VASP, MS2 relaxation in a fixed cell for the elastic constants, 5 runs (8 atoms, 17×17×17 k-mesh, spin-polarised): from 71 min to 3.7 h (both of those: 4 steps) on 32 vCPUs, summing to 15 h.", "Together these used 485 vCPU-hours."]}}